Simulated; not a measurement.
{"formula": "PtSn2", "space_group": "Fm-3m", "property": "pair of antisites", "of": {"defect": "Pt and Sn on each other's sites", "charge": 0}, "method": {"name": "r²SCAN supercell, relaxed in a fixed cell", "program": "dft", "known_error": "It wasn't checked against measurement; in seven tests a larger cell changed it by up to 0.34 eV, and may change it by more where the two atoms aren't neighbours or leave their sites."}, "notes": ["Two nearby atoms of unlike elements, from among Pt and Sn, were exchanged in a supercell of 48 atoms that repeats every 11.2 Å, and all atoms were relaxed in the fixed cell.", "The values leave out spin–orbit coupling."], "structure": {"cell": {"a": 6.48}, "sites": [["Pt", "4a", 0, 0, 0], ["Sn", "8c", 0.25, 0.25, 0.25]], "relaxed_in": "r²SCAN", "starting_structure": "a measured one from the Crystallography Open Database"}, "values": {"energy_to_exchange_two_nearby_atoms_eV": 2.05}, "ground_state": {"method": "r²SCAN", "program": "dft", "energy_above_hull_meV_per_atom": 0, "magnetic_order": "none"}, "notes_on_the_results": {"notes": ["The pair is Pt–Sn (2.81 Å), whose exchange takes 2.05 eV.", "The mean distance to the atoms that were nearest to each site goes from 2.81 to 3.08 Å with Sn on Pt's site and from 2.81 to 2.84 Å with Pt on Sn's site. The distances that shorten by 0.4 Å or more, to under 3.6 Å, are 3 Pt–Sn from 3.24 to 2.69 Å. Besides, 1 Sn and 1 Pt move by 0.8 to 0.9 Å.", "A learned potential (PET-OMat) gave DFT its first guess, and found no other low minimum by pushing the atoms around this pair, leaving aside any in which it goes back."]}, "run_times": {"this_property": ["The learned potential PET-OMat, relaxations of a supercell with an antisite pair (48 atoms, 1 defect position): 30 s on 16 vCPUs (Intel Xeon).", "r²SCAN relaxation in a fixed cell, 2 runs (48 atoms, 3×3×3 k-mesh): 2.7 min (5 steps) and 5.3 min (7 steps) on 16 vCPUs (AMD EPYC).", "r²SCAN single point, 3 runs (48 atoms): from 1.9 min (3×3×3 k-mesh, spin-polarised) to 3.0 min (5×5×5 k-mesh) on 16 vCPUs (AMD EPYC), summing to 7.7 min.", "r²SCAN single point, 2 runs (3 atoms): 1 s (432 k-points) and 2 s (2,000 k-points) on 4 vCPUs (AMD EPYC).", "Together these used 4.3 vCPU-hours.", "Its runs, timed or not, include those on the perfect crystal."]}}